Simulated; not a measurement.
{"material": "amorphous Zn₅₀Ga₂₃Sn₁₅W₁₂ oxide", "family": "amorphous oxide semiconductors", "design": {"base": "Zn", "second": "Ga", "second_percent": 23, "third": "Sn", "third_percent": 15, "fourth": "W", "fourth_percent": 12}, "nominal_atomic_percent": {"Ga": 9.18, "O": 60.08, "Sn": 5.99, "W": 4.79, "Zn": 19.96}, "method": "One cell of this glass, which learned potentials quenched from the melt and DFT then relaxed. One cell's values scatter about the glass's. Springs kept the hot anions from pairing. So fast a quench leaves more disorder than a real glass has, and the composition may really crystallise or unmix. VASP then calculated the cells in r²SCAN+rVV10 at one k-point, without spin. A cell counts as relaxed if no force is over 0.15 eV/Å. A learned potential proposes how the ions follow a strain or a field, and directions in which it slides are pinned. That can leave one cell's modulus a fifth too high. The moduli are Voigt's averages, an upper bound. Neighbours are counted within 1.32 times the cation's usual distance to its three nearest anions, and their means are over the cations. The mean bond length averages each kind of bond's median. The formation energy is from the elements' crystals and molecules, whose runs had their own cutoff and k-meshes, with no correction. The electrons' responses are plain r²SCAN's. The spectrum is of independent electrons on a finer mesh, with the empty bands raised by HSE06's shift. Tauc's line is fitted where α is 30,000 to 200,000 per cm, and no gap is given where it ends well below the cells' lowest transitions. The index is at 633 nm, from ε∞ in a finite field, with that spectrum's dispersion.", "check_against_measurements": {"summary": "Against measurements on dense films and bulk glasses of oxides and oxynitrides, this method's mean error, and its root-mean-square error in a change, were: density 1% low and 5% (45 cases); Young's modulus 18% low and 21% (29 cases); index 1% high and 3% (34 cases); dielectric constant κ 3% low and 37% (76 cases); Tauc gap 13% low and 23% (31 cases, and 1 with no value). Over amorphous materials of all sorts, they were 1% high and 2% for 50 bond lengths, and 1% high and 13% for 53 coordination numbers. No formation energy or thermal conductivity was compared.", "properties": {"density": {"bar": "met", "least_change_taken_as_resolved": "12%"}, "Young's modulus": {"bar": "missed, with an error in a change of 21% (23% among films), against a bar of 11% and 64% for predicting no change", "least_change_taken_as_resolved": "26%"}, "refractive index": {"bar": "missed, with an error in a change of 4.1% among films, against a bar of 3.5% and 19% for predicting no change", "least_change_taken_as_resolved": "7%"}, "dielectric constant κ": {"bar": "missed, with an error in a change of 37% (45% among films), against a bar of 15% and 90% for predicting no change", "least_change_taken_as_resolved": "57%"}, "mean bond length": {"bar": "missed, with an error in a change of 2.7% among films, against a bar of 2% and 22% for predicting no change", "least_change_taken_as_resolved": "4%"}, "mean coordination number": {"bar": "missed, with an error in a change of 13% (15% among films), against a bar of 10% and 69% for predicting no change", "least_change_taken_as_resolved": "17%"}}}, "atoms_in_the_cell": {"Ga": 10, "O": 62, "Sn": 6, "W": 5, "Zn": 20}, "density_g_per_cm3": 6.003, "youngs_modulus_gpa": 91.359, "mean_coordination": 4.707, "mean_bond_length_angstrom": 1.97, "formation_energy_ev_per_atom": -1.832, "bulk_modulus_gpa": 90.771, "shear_modulus_gpa": 34.287, "failures": [], "structure_from_the_learned_potential": {"cubic_cell_side_angstrom": 11.001, "positions_angstrom": {"Ga": [[4.323, 6.661, 0.595], [4.872, 8.006, 3.525], [10.552, 0.65, 9.804], [10.166, 6.855, 6.162], [5.195, 1.725, 7.731], [2.039, 0.776, 0.601], [5.168, 4.928, 6.699], [7.645, 2.88, 6.121], [6.803, 1.485, 1.734], [9.178, 1.713, 3.546]], "O": [[4.006, 4.927, 10.609], [5.761, 6.785, 10.144], [2.191, 9.47, 7.342], [1.688, 3.355, 8.233], [6.169, 0.12, 0.645], [1.341, 3.432, 5.46], [1.621, 1.472, 2.381], [1.607, 4.206, 0.91], [10.091, 0.055, 3.72], [7.708, 10.468, 4.956], [3.06, 10.276, 1.156], [8.395, 8.022, 5.783], [3.583, 0.86, 7.535], [0.216, 0.493, 8.073], [5.699, 2.87, 1.078], [2.293, 9.5, 4.195], [8.469, 3.824, 7.499], [9.255, 10.583, 10.496], [6.471, 4.256, 5.462], [4.174, 5.522, 2.084], [9.406, 5.47, 5.237], [9.187, 2.031, 9.37], [5.432, 9.794, 3.347], [7.585, 4.277, 3.116], [1.385, 5.604, 3.71], [8.843, 8.895, 2.999], [6.367, 1.539, 6.312], [5.2, 3.594, 7.984], [7.657, 6.106, 1.143], [6.563, 1.671, 3.579], [2.092, 7.558, 1.989], [7.006, 9.105, 8.995], [3.61, 4.486, 5.793], [10.477, 7.748, 7.723], [5.243, 7.929, 1.675], [0.657, 5.664, 6.617], [10.123, 5.871, 2.256], [0.413, 9.884, 1.682], [10.874, 8.019, 4.788], [10.494, 4.718, 9.373], [3.575, 7.165, 4.488], [10.112, 10.198, 6.08], [9.138, 2.099, 5.374], [2.935, 5.734, 7.945], [6.136, 1.156, 9.184], [0.533, 1.859, 10.875], [3.961, 0.885, 4.761], [5.072, 9.694, 6.021], [5.451, 6.651, 7.278], [1.386, 10.508, 10.217], [8.587, 1.142, 1.882], [3.282, 2.067, 0.039], [9.26, 3.776, 0.486], [7.365, 4.274, 9.905], [8.605, 6.772, 9.48], [3.813, 3.299, 3.267], [0.511, 7.302, 10.9], [6.46, 7.202, 4.17], [1.396, 0.718, 5.227], [3.349, 7.804, 10.43], [7.761, 8.659, 0.593], [10.115, 3.274, 3.031]], "Sn": [[1.036, 10.838, 3.368], [1.767, 8.805, 0.403], [1.648, 7.581, 3.94], [3.713, 3.729, 1.232], [3.104, 10.502, 5.938], [5.834, 0.182, 4.767]], "W": [[7.307, 7.769, 10.116], [8.924, 3.768, 9.246], [9.098, 9.381, 4.791], [2.002, 4.551, 6.931], [8.744, 4.86, 1.805]], "Zn": [[0.957, 6.012, 1.388], [2.168, 0.121, 8.57], [5.531, 4.413, 9.704], [9.411, 10.189, 1.434], [10.916, 4.467, 4.438], [0.263, 9.435, 7.442], [3.328, 5.208, 3.88], [0.283, 2.834, 1.599], [7.433, 10.917, 9.94], [10.607, 6.806, 9.35], [5.045, 1.471, 10.671], [6.133, 8.032, 6.117], [7.31, 7.793, 2.341], [10.719, 1.128, 6.249], [5.743, 3.457, 3.657], [2.589, 2.284, 4.461], [4.047, 7.085, 8.735], [1.222, 3.611, 10.061], [4.91, 9.903, 1.449], [7.629, 5.72, 4.657]]}}, "structure_relaxed_by_dft": {"cubic_cell_side_angstrom": 10.859, "positions_angstrom": {"Ga": [[4.221, 6.582, 0.517], [4.811, 7.983, 3.5], [10.396, 0.715, 9.589], [9.922, 6.721, 6.126], [5.131, 1.791, 7.588], [2.008, 0.762, 0.616], [4.959, 4.934, 6.575], [7.564, 3.009, 6.062], [6.825, 1.394, 1.61], [8.92, 1.645, 3.535]], "O": [[3.796, 4.873, 10.435], [5.762, 6.592, 10.093], [2.4, 9.17, 7.364], [1.897, 3.4, 8.154], [6.142, 0.054, 0.532], [1.069, 3.115, 5.495], [1.565, 1.456, 2.376], [1.566, 4.099, 0.998], [9.997, 0.098, 3.777], [7.682, 10.382, 5.032], [2.968, 10.123, 1.301], [8.282, 7.957, 5.85], [3.551, 0.867, 7.388], [0.392, 0.556, 7.945], [5.611, 2.756, 1.151], [2.331, 9.287, 4.141], [8.266, 4.025, 7.456], [9.169, 10.384, 10.17], [6.275, 4.257, 5.347], [4.182, 5.436, 2.053], [9.131, 5.436, 5.078], [9.089, 2.089, 9.113], [5.463, 9.747, 3.248], [7.392, 4.318, 3.005], [1.402, 5.46, 4.377], [8.741, 8.86, 2.996], [6.317, 1.618, 6.191], [5.104, 3.629, 7.885], [7.719, 6.109, 1.053], [6.772, 1.645, 3.507], [1.979, 7.31, 2.009], [7.011, 8.747, 8.755], [3.442, 4.257, 5.723], [10.493, 7.659, 7.609], [5.119, 7.861, 1.62], [0.107, 5.203, 6.818], [10.124, 5.78, 2.331], [0.369, 9.706, 1.681], [10.694, 7.917, 4.747], [10.469, 4.591, 9.39], [3.589, 7.034, 4.459], [10.078, 10.121, 6.076], [9.059, 2.206, 5.352], [2.521, 5.995, 7.473], [6.061, 1.06, 8.971], [0.517, 1.83, 10.729], [3.991, 0.87, 4.664], [5.092, 9.564, 5.947], [5.192, 6.654, 7.188], [1.428, 10.337, 10.09], [8.611, 1.046, 1.738], [3.25, 2.017, 10.85], [9.161, 3.734, 0.491], [7.154, 4.021, 9.924], [8.522, 6.338, 9.253], [3.751, 3.209, 3.224], [0.425, 7.255, 10.709], [6.417, 7.253, 4.082], [1.499, 0.576, 5.206], [3.259, 7.774, 10.217], [7.777, 8.543, 0.492], [9.832, 3.233, 2.978]], "Sn": [[1.061, 10.653, 3.342], [1.721, 8.673, 0.442], [1.624, 7.391, 3.977], [3.651, 3.663, 1.215], [3.155, 10.309, 5.865], [5.857, 0.214, 4.71]], "W": [[7.33, 7.477, 9.964], [8.768, 3.83, 9.186], [9.069, 9.29, 4.8], [1.766, 4.509, 6.765], [8.7, 4.821, 1.828]], "Zn": [[0.872, 5.895, 1.168], [2.28, 0.161, 8.544], [5.411, 4.586, 9.511], [9.273, 9.996, 1.292], [10.582, 4.269, 4.498], [0.362, 9.377, 7.44], [3.35, 5.117, 3.858], [0.184, 2.734, 1.599], [7.34, 10.648, 9.641], [10.601, 6.56, 9.107], [5.038, 1.482, 10.472], [6.235, 7.969, 6.219], [7.214, 7.815, 2.284], [10.741, 1.321, 6.151], [5.692, 3.367, 3.495], [2.596, 2.269, 4.523], [3.448, 7.521, 8.197], [1.287, 3.548, 9.95], [4.838, 9.803, 1.371], [7.371, 5.71, 4.54]]}}, "run_times": ["melt and quench on the learned potential PET-MAD-S 1.6 (with VASP's single points, to correct its pressure), 6 runs (96 to 103 atoms): 2,179 to 4,689 s each on 16 vCPUs (AMD EPYC, Intel Xeon).", "r²SCAN+rVV10 relaxation in VASP, 6 runs (96 to 103 atoms): 1,105 to 9,563 s each on 16 vCPUs (AMD EPYC).", "r²SCAN response to a field in VASP, 4 runs (96 to 103 atoms): 1,849 to 4,607 s each on 16 vCPUs (AMD EPYC, Intel Xeon).", "r²SCAN+rVV10 force constants in VASP, 4 runs (96 to 103 atoms): 1,258 to 3,986 s each on 16 vCPUs (AMD EPYC, Intel Xeon).", "r²SCAN+rVV10 elastic constants in VASP, 6 runs (96 to 103 atoms): 2,280 to 3,994 s each on 16 vCPUs (AMD EPYC, Intel Xeon).", "HSE06 levels in VASP, 4 runs (96 to 103 atoms): 241 to 601 s each on 16 vCPUs (AMD EPYC, Intel Xeon).", "r²SCAN optical spectrum in VASP, 4 runs (96 to 103 atoms): 1,370 to 6,896 s each on 16 vCPUs (AMD EPYC, Intel Xeon)."]}